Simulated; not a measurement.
{"formula": "Na3Ca2PdO6", "space_group": "C2/m", "property": "magnetic ordering temperature, exchange couplings and magnons", "method": {"name": "r²SCAN linear response, with a classical Monte Carlo", "program": "The DFT code and UppASD 6.0.2"}, "notes": ["These values belong to the calculated collinear order, which may well not be the real one, and another order would have others.", "The spins are turned slightly, with all the electrons free to relax, and the energy is mapped on E = −Σ J e·e over pairs of unit vectors, so a positive J favours parallel spins.", "The Curie–Weiss temperature is much rougher than an ordering temperature, and can have the wrong sign where couplings compete.", "A coupling's neighbours are the number of such pairs that an atom of its first site has, on average.", "An element's sites are numbered as they come in the structure.", "The remaining notes are on the crystal's structure and ground state.", "Without a U, r²SCAN can turn an insulating oxide or halide with moments into a metal.", "r²SCAN can give a metal moments that are too large, or that the real one lacks, and can choose the wrong order."], "caution": "Some of these results are doubtful; see the notes after them.", "structure": {"cell": {"a": 5.659, "b": 9.826, "c": 5.729, "beta": 109.32}, "sites": [["Na", "2a", 0, 0, 0], ["Na", "4g", 0, 0.3402, 0], ["Ca", "4h", 0, 0.1678, 0.5], ["Pd", "2d", 0, 0.5, 0.5], ["O", "4i", 0.2763, 0, 0.7097], ["O", "8j", 0.2195, 0.3528, 0.718]], "relaxed_in": "r²SCAN", "starting_structure": "a calculated one from the Alexandria database"}, "values": {"curie_temperature_K": 113, "mean_field_temperature_K": 146, "curie_weiss_temperature_K": 146, "model_keeps_the_order": true, "magnon_bandwidth_meV": 119, "spin_wave_stiffness_meV_Å2": 436, "exchange_stiffness_pJ_per_m": 1.2, "mean_spins_with_what_they_induce_μB": {"Pd": 1.0}, "chief_couplings": [{"pair": "Pd–Pd", "distance_Å": 5.67, "neighbours": 6, "J_meV": 3.2}, {"pair": "Pd–Pd", "distance_Å": 5.73, "neighbours": 2, "J_meV": 6.67}, {"pair": "Pd–Pd", "distance_Å": 6.59, "neighbours": 2, "J_meV": 1.45}, {"pair": "Pd–Pd", "distance_Å": 7.36, "neighbours": 4, "J_meV": 0.43}, {"pair": "Pd–Pd", "distance_Å": 9.84, "neighbours": 4, "J_meV": 0.2}]}, "ground_state": {"method": "r²SCAN", "program": "dft", "energy_above_hull_meV_per_atom": 48, "magnetic_order": "ferromagnetic"}, "notes_on_the_results": {"notes": ["An oxide or a halide without a gap is often a false metal, whose couplings can be far from the real crystal's.", "In this calculation it is a metal. The moment on O1 (0.14 μB) counts as induced, and not as a spin. Induced moments are by Hirshfeld's partitioning.", "All of one atom's couplings add up to: Pd +37.8 meV. The model fades them out between 12 and 24 Å, and each sum is of the faded ones, though the chief couplings are given whole.", "In the model this order is stable against every small turn, so no spiral, canting or other order lies lower.", "Moments this small change their size as they turn, which the model leaves out, so the temperatures may be wrong by a factor of two or more.", "The magnons are from linear spin-wave theory without anisotropy. Their stiffness is the geometric mean of three principal values that run from 400 to 500 meV Å². The higher magnons would be broadened by the electrons' spin flips. The model holds these small moments at a fixed size, so its magnons may be far off.", "The response is on a k-mesh of 648 points, with a smearing of 0.1 eV.", "A metal's distant couplings converge slowly. In our test on 142 metals of up to 16 atoms, by the force theorem, a k-mesh 1.5 times as fine, with the couplings faded out by 36 Å, changed the mean-field temperature by a median 1%. It changed those stiffnesses and magnon speeds that we would give as values by a median 3%, and one in ten by over 14%, and it reversed the order's stability against small turns in 9 of the metals.", "The remaining notes are on the crystal's structure and ground state.", "The ground state's Fermi level lies about 0.3 eV below a gap of about 1.8 eV, with 1 hole between them for every 12 atoms."]}, "run_times": {"this_property": ["r²SCAN single point (12 atoms, 96 k-points, spin-polarised, light settings): 20 s on 4 vCPUs (Intel Xeon).", "r²SCAN single point with exchange couplings (12 atoms, 648 k-points, spin-polarised): 3.5 min on 8 vCPUs (Intel Xeon).", "UppASD, classical Heisenberg Monte Carlo temperature scan with the model's ground state and spin waves (1 spin and 193 couplings per cell, supercells of some thousands of spins): 2.4 min on 2 vCPUs (AMD EPYC).", "Together these used 34 vCPU-minutes."]}}